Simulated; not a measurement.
{"material": "amorphous In₇₁Ga₁₉Si₁₀ oxide", "nominal_atomic_percent": {"Ga": 7.45, "In": 27.84, "O": 60.78, "Si": 3.92}, "how_its_cells_were_made": "The learned potential PET-MAD-S 1.6 cooled 6 melts of about 100 atoms (starting temperature 3000 to 3600 K) at 65 to 80 K/ps, with its pressure corrected to DFT's, to 45% of their starting temperature, and then to 300 K in a few ps. VASP, in r²SCAN+rVV10 without spin, then relaxed each glass's atoms and volume at 0 K. Springs kept the hot anions from pairing. So fast a quench leaves more disorder than a real glass has, and the composition may really crystallise or unmix.", "cell": "Number 5 of 6. One cell's values scatter about the glass's.", "atoms_in_the_cell": {"Ga": 7, "In": 27, "O": 59, "Si": 4}, "structure": {"method": "A learned potential's quench, last relaxed in r²SCAN+rVV10 by our DFT code.", "cubic_cell_side_angstrom": 10.729, "positions_angstrom": {"Ga": [[4.03, 5.32, 3.59], [5.27, 5.27, 0.41], [9.09, 5.27, 3.77], [4.72, 7.78, 2.62], [0.81, 3.47, 2.52], [2.54, 6.92, 0.17], [7.7, 3.71, 7.84]], "In": [[6.31, 7.29, 8.99], [8.98, 9.87, 3.43], [3.92, 2.32, 1.58], [3.96, 8.12, 5.77], [6.4, 6.15, 5.76], [3.82, 9.58, 10.5], [9.74, 4.79, 10.64], [1.27, 5.59, 5.34], [9.47, 7.45, 5.93], [2.78, 2.64, 5.11], [9.68, 1.45, 0.41], [1.53, 7.71, 7.72], [9.72, 1.18, 7.83], [4.38, 10.54, 3.56], [1.32, 7.7, 3.16], [1.76, 1.4, 9.35], [10.49, 8.71, 0.36], [0.06, 4.18, 7.79], [6.96, 9.79, 0.82], [4.58, 3.81, 8.08], [7.1, 10.02, 6.27], [4.23, 0.2, 7.33], [7.08, 2.48, 1.91], [1.4, 0.34, 2.25], [9.2, 2.27, 4.69], [6.01, 2.66, 5.05], [1.15, 10.4, 5.74]], "O": [[8.96, 10.0, 7.45], [8.11, 8.75, 4.96], [2.7, 8.0, 9.43], [5.48, 3.52, 0.97], [1.06, 7.33, 1.12], [3.56, 0.47, 9.28], [0.59, 8.46, 5.79], [2.74, 3.47, 8.9], [3.22, 8.63, 3.74], [8.22, 0.5, 1.93], [9.14, 2.92, 6.8], [8.22, 7.65, 8.03], [6.15, 0.94, 0.08], [2.79, 9.48, 6.9], [8.67, 3.22, 0.79], [5.32, 1.7, 3.16], [0.01, 1.82, 2.28], [4.89, 5.95, 2.11], [10.1, 0.42, 4.78], [8.65, 9.38, 10.13], [2.81, 6.54, 6.5], [5.74, 7.69, 6.98], [5.74, 8.98, 10.04], [5.33, 5.43, 9.25], [4.44, 4.05, 4.78], [4.28, 2.15, 6.56], [1.0, 0.9, 7.4], [0.16, 9.41, 2.58], [0.57, 0.04, 0.14], [2.55, 3.12, 3.05], [8.33, 5.73, 5.4], [0.93, 5.1, 9.48], [2.43, 0.65, 4.34], [7.64, 3.37, 3.78], [6.3, 4.26, 6.72], [10.66, 8.53, 8.88], [0.77, 4.44, 1.0], [2.26, 2.61, 0.36], [8.33, 1.21, 9.39], [10.43, 6.63, 4.06], [9.32, 6.78, 0.24], [3.18, 5.19, 0.19], [1.36, 3.68, 6.16], [2.29, 5.85, 3.55], [5.74, 9.31, 2.53], [6.73, 6.61, 0.35], [6.36, 2.73, 8.77], [3.66, 8.04, 1.12], [10.67, 2.48, 9.35], [5.1, 10.06, 5.53], [10.38, 3.93, 3.93], [5.03, 6.83, 4.39], [3.37, 0.23, 1.59], [7.42, 1.19, 5.45], [0.07, 6.14, 6.98], [8.23, 8.39, 1.89], [8.11, 5.69, 2.34], [8.85, 4.72, 8.74], [6.23, 0.19, 8.09]], "Si": [[2.0, 4.15, 10.38], [6.71, 1.21, 9.3], [9.09, 8.87, 8.64], [8.07, 6.88, 1.27]]}}, "density": {"method": "The volume that VASP's r²SCAN+rVV10 gave after the learned potential's quench.", "known_error": "It was 4% from the measured density (root mean square) in 45 oxide glasses and dense films.", "g_per_cm3": 6.24}, "thermal_conductivity": {"method": "Calculated by the harmonic theory of Allen and Feldman, in r²SCAN+rVV10 without spin, by our plane-wave PAW DFT code. That relaxed the cell's atoms again at its volume, to 0.003 eV/Å, and found its force constants by perturbation theory, at 500 eV and Γ. They were interpolated to 4×4×4 wavevectors, with the long-ranged forces of the Born charges. A mode's diffusivity sums its couplings to the others by the heat flux, and we gave that sum's delta function a Gaussian's standard deviation of 1.1 meV, which is four spacings of the lower half of the modes. The modes have Bose–Einstein statistics, and the structure is frozen at every temperature. Anharmonicity, the long free paths of sound waves, any electrons' heat and a film's interfaces are left out.", "known_error": "It usually reads low, and it failed its check on films. For about 55 bulk oxide glasses at room temperature, it gave a median 0.8 of the measured value, and 0.65 to 1.1 for eight in ten. About a quarter of those were measured as diffusivities, which we multiplied by our own heat capacities. For 19 oxide and nitride films the median was 0.8 too, but that range was 0.5 to 1.6, and it predicted the changes between one laboratory's films no better than assuming none. In–Zn and In–Ga–Zn oxides read 0.45 to 0.75, and no oxide of Hf or Zr could be checked. Other temperatures are nearly unchecked, and the cold values can be much lower still, as Si₃N₄'s was at 100 K.", "at_300_k_w_per_m_k": 0.732, "along_x_y_and_z_at_300_k_w_per_m_k": [0.74, 0.743, 0.714], "by_temperature_w_per_m_k": {"100 K": 0.432, "150 K": 0.555, "200 K": 0.638, "250 K": 0.694, "300 K": 0.732, "400 K": 0.779, "500 K": 0.804, "600 K": 0.819}}, "dielectric_response": {"method": "Perturbation theory in r²SCAN+rVV10 by our DFT code, on a shifted 2×2×2 mesh, with the ions' part from the harmonic modes at Γ. One soft mode can dominate that part in a cell.", "known_error": "These weren't themselves checked against measurements. In 356 oxide cells both constants were a median 2% above those of a method in VASP, whose static constant erred by about 25% against measured oxides. That one was 1.6 to 1.8 times too high for five of nine films with much La or Zr, and only 0.4 to 0.6 of the four highest measured constants, those of Nb₂O₅, SrTa₂O₆, LaLuO₃ and a bismuth borate.", "electronic_dielectric_constant": 4.11, "static_dielectric_constant": 15.2, "mean_born_charges_e": {"Ga": 2.97, "In": 3.25, "O": -2.07, "Si": 3.36}}, "run_times": ["r²SCAN+rVV10 relaxation, perturbation theory with a field and Allen–Feldman sums in our DFT code (97 atoms): 588 s on 16 vCPUs (AMD EPYC)."]}